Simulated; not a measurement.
{"formula": "Y2O3", "space_group": "Ia-3", "property": "point defect", "of": {"defect": "Li on Y's site", "site": ["Y", "8a", 0, 0, 0]}, "method": {"name": "r²SCAN supercell at one k-point, searched from several starting structures in PBEsol, corrected for its size, and set against HSE06's band edges, with the energies of the states that are stable or nearly so from a larger supercell of 160 atoms", "program": "VASP 6.6.1, with our DFT code for the band edges and the permittivity, and pydefect 0.10.1 for the correction", "known_error": "This sort of defect wasn't checked systematically, but donors' levels deeper than 0.1 eV were 0.4 eV from measured ones on average, and anion vacancies' 0.6 eV, and localised holes were up to 0.8 eV too deep; formation energies were 0.5 eV off for Schottky and Frenkel pairs, nearly all in halides, and a like calculation of neutral oxygen vacancies was 0.8 eV off; those tests had no larger supercell."}, "notes": ["The remaining notes are on the crystal's structure and ground state.", "The gap in r²SCAN is typically 20 to 30% too narrow, by our tests."], "caution": "Some of these results are doubtful; see the notes after them.", "values": {"host_band_gap_eV": 5.65, "stable_charges": null, "transition_levels": [{"charges": "+2/+1", "above_valence_band_eV": 0.92, "below_conduction_band_eV": 4.73}, {"charges": "+1/0", "above_valence_band_eV": null, "below_conduction_band_eV": null}, {"charges": "0/-1", "above_valence_band_eV": null, "below_conduction_band_eV": null}, {"charges": "-1/-2", "above_valence_band_eV": 1.62, "below_conduction_band_eV": 4.04, "kind": "hole localised at the defect"}], "formation_energy_with_fermi_level_at_valence_band_top_eV": {"+2": 2.12, "+1": 3.04, "0": null, "-1": 5.03, "-2": 6.65}, "formation_energy_with_fermi_level_in_mid_gap_eV": 1.0, "growth_for_these_energies": {"favours_the_defect": "most", "chemical_potentials_from_elements_at_0_K_eV": {"Li": -2.47, "Y": -8.03}, "in_equilibrium_with": ["O₂ gas at 1000 K and 1 bar", "solid LiYO₂ (structure by analogy)"]}, "unpaired_electrons": {"+2": 0, "+1": 1, "0": 0, "-1": 1, "-2": 0}, "capture_of_a_carrier": {"charge_before": -1, "captures": "electron", "zero_phonon_line_eV": 4.04, "relaxation_energy_eV": 1.18, "mean_phonon_energy_meV": 50, "huang_rhys_factor": 23.7, "classical_barrier_to_nonradiative_capture_eV": 1.73, "emission_peak_if_radiative_eV": 2.86, "emission_width_at_300_K_eV": 0.66}}, "structure": {"cell": {"a": 10.61}, "sites": [["Y", "8a", 0, 0, 0], ["Y", "24d", 0.2826, 0, 0.25], ["O", "48e", 0.0983, 0.1408, 0.6299]], "relaxed_in": "r²SCAN", "starting_structure": "a measured one from the Crystallography Open Database"}, "ground_state": {"method": "r²SCAN", "program": "our DFT code", "energy_above_hull_meV_per_atom": 0, "magnetic_order": "none"}, "notes_on_the_results": {"notes": ["Charges from +4 to −2 were calculated, in a supercell of 80 atoms whose images lie 10.6 Å apart. There, at one mean-value k-point, away from Γ, VASP relaxed 93 defect structures with PBEsol, and then, with r²SCAN, the best at each charge that the defect held. A relaxation stops, often at its first step in the second functional, once it is predicted to gain under 4 meV more in the first or 8 meV in the second, and that gain is counted. One that runs out of steps may have up to 50 meV left. The size correction (after Kumagai and Oba) uses a static permittivity of 12.8. Each of two sites of Y had its own search through the charges. The numbers here are for the site Y1, on which the defect costs least in PBEsol at a charge of −2.", "Aligned by the mean electrostatic potential, HSE06's valence-band top lies 0.74 eV below r²SCAN's, and its conduction-band bottom 0.24 eV above r²SCAN's, whose gap is 4.67 eV with the supercell's settings. Unless it is said below, a deep level stays put while those edges move, so its depth changes by that edge's shift.", "With r²SCAN, VASP also relaxed the states that are stable or nearly so in a larger supercell, of 160 atoms whose images lie 15.0 Å apart, and corrected them likewise. That changed their energies by +0.08 eV at +2, +0.08 eV at +1, +0.02 eV at 0, −0.01 eV at −1 with the hole trapped and +0.01 eV at −2. The results include those changes, while the structures, the relaxation that follows a capture and any other state's energy are the first cell's. Counting from the valence-band top, the first cell alone gave (+2/+1) at 0.92 eV; (+1/−1) unsettled at 1.04 eV; (−1/−2) at 1.61 eV.", "The charges' crossing (+1/−2) lies 1.20 eV above the valence-band top. At the level (−1/−2) the hole is localised on a single O (one with 1 Li and 3 Y neighbours). Its energy is taken from the orbital that it empties, in the distorted cell with that orbital filled, since r²SCAN would spread it out, and moves with the valence-band top from r²SCAN to HSE06.", "At a charge of −2, it has 3 O at 2.15 to 2.24 Å, where Y had 6 O at 2.28 Å (of which 3 O are now 2.63 to 2.73 Å away), and lies 0.3 Å off the site. At a charge of +1, with one unpaired electron and 87% of the atoms' spin on three O, it has 4 O at 1.96 to 2.12 Å, where Y had 6 O at 2.28 Å (of which 2 O are now 2.68 to 2.79 Å away), and lies 0.7 Å off the site, and one O atom has moved 1.5 Å towards the defect's site, and two O have formed a bond of 1.41 Å. At a charge of +2, it has 4 O at 1.98 Å, where Y had 6 O at 2.28 Å (of which 2 O are now 2.68 to 2.75 Å away), and lies 0.8 Å off the site, and one O atom has moved 2.0 Å off its site, and two O have formed a bond of 1.47 Å. At a charge of −1 the defect has the localised hole. 71% of its orbital is on one O, with 7% on another O nearby. The first O's bond to Li, of 2.17 Å, lengthens by 0.65 Å, and its 3 bonds to Y, of 2.19 to 2.27 Å, lengthen by 0.09 Å. The O moves 0.24 Å relative to those neighbours.", "At a charge of 0 it or the atoms near it can rearrange, but the best such structure that was found misses being stable by 0.21 eV where it comes nearest: it has 5 O at 2.02 to 2.47 Å, where Y had 6 O at 2.28 Å (of which 1 O is now 2.58 Å away), and lies 0.4 Å off the site, and one O atom has moved 0.8 Å towards the defect's site, and two O have formed a bond of 1.55 Å.", "At a charge of −1 the defect can capture an electron from the conduction-band bottom, which frees 4.04 eV. The atoms then move, by 2.8 amu^½ Å in mass-weighted distance, and give 1.18 eV to phonons, so the emission peaks at 2.86 eV. Of that relaxation, 0.35 eV is the correction for the cell's size, mostly for the ions' polarisation beyond it. The motion and its forces are only those within the cell. By the forces that set off that motion, the phonons' mean energy is 50 meV, and so the Huang–Rhys factor is 24. That makes the band 0.57 eV wide at half its height in the cold, and 0.66 eV at 300 K. The two states' parabolas cross 1.7 eV up, which is the classical barrier to capture without light. Any error in HSE06's gap passes into these energies. Stiff modes rule the phonons' mean energy, so the Huang–Rhys factor is a lower bound. The electron is taken from its band's edge, though by this method it first traps itself in this crystal, by perhaps 0.41 eV, which would lower the zero-phonon line by as much. In our tests in GaN, this method's emission peaks were 0.15 to 0.9 eV too low.", "At a charge of +2 at least one starting structure didn't settle, or rearranged the whole cell, and is left out.", "The levels on the other site are only for information, and are from r²SCAN's energies in the first supercell, counted from HSE06's valence-band top. On Y2 it costs 0.02 eV less in mid-gap, and has (+2/+1) at 0.53 eV; (+1/−1) unsettled at 1.17 eV; (−1/−2) at 1.68 eV.", "The closed shell at a charge of 0 came out unstable beside a stable open one, from whose structure it wasn't started. So a lower form or spin of it may have been missed, and its energy and levels aren't settled. By this method a hole also traps itself in the perfect crystal, by 0.51 eV, so no more than the rest of its depth binds it to the defect.", "These numbers aren't settled, and are only for information. The charges that came out stable are +2, +1, −1 and −2. With the Fermi level at the valence-band top, the formation energy came out at 4.25 eV at a charge of 0. Counted from the valence-band top, the runs put the level (+1/−1) at 0.99 eV.", "O₂ is taken as no richer than at 1000 K and 1 bar, and all else is at 0 K. With the Fermi level less than 2.33 eV below the conduction-band bottom its energy is below zero, so it would form until it had pushed the Fermi level back.", "This Li has no valence electron left to give once the defect's charge is −2, so at +2 the further holes are on the host's atoms. Only the nearest neighbours are listed, so longer bonds may be left out. An element's sites are numbered in the order in which the structure lists them. HSE06 often makes so wide a gap too narrow, by a few tenths of an eV or, in the widest, by over 2 eV, so levels may lie further from one edge or both than is given, and one just inside the true gap may be missed. The edges' error also passes into the formation energies of charged states, and of those with a shallow or localised carrier.", "This defect has no settled list of stable charges in r²SCAN, HSE06 or DD-RSH-CAM, so the functionals aren't compared on those, or on whether it has donor or acceptor levels. Of the levels that can be compared, (+3/+2) differs most: HSE06 and DD-RSH-CAM put it 5% and 23% of the way up their gaps, and differ by 18% of the gap. Levels that aren't settled in r²SCAN, HSE06 or DD-RSH-CAM are left out of this comparison, and the functionals may differ more on those. These results aren't independent: each hybrid starts from r²SCAN's structures and spins and tries no other charge, and r²SCAN takes HSE06's band edges.", "Across a series of dopants on Y's site in this crystal, r²SCAN, HSE06 and DD-RSH-CAM mostly agree on the trend of the levels that all three give as values. Among 10 dopants, 11 pairs of those levels have the same charges and lie at least 5% of the gap apart in some functional, and all three put 9 of these pairs in the same order. That leaves out any level that one of them doesn't settle, on which they may agree less. On whether a dopant can turn positive, negative, both or neither anywhere in the gap, they agree for 6 of the 8 whose stable charges all three give.", "The remaining notes are on the crystal's structure and ground state.", "Only estimates put some other structures of this formula higher, so one may still be lower. They rest partly on a stored DFT result in ABINIT's r²SCAN, shifted by a fit to the scale of our DFT code's r²SCAN, and partly on structures that a learned potential relaxed, and DFT didn't."]}, "run_times": {"this_property": ["Our DFT code, r²SCAN single point (40 atoms, 3×3×3 k-mesh): 11 s on 4 vCPUs (Intel Xeon 6975P-C).", "Our DFT code, HSE06 single point with band energies (40 atoms, 2×2×2 k-mesh, bands at 2 k-points): 1.7 min on 16 vCPUs (AMD EPYC).", "Our DFT code, r²SCAN single point with band energies (40 atoms, 32 k-points, bands at 4 k-points): 79 s on 4 vCPUs (AMD EPYC 7R43).", "Our DFT code, r²SCAN DFPT Γ-point phonons, permittivity and Born charges with their ground state (40 atoms, 3×3×3 k-mesh, further k-points of its own for the field's response): 6 s on one H100 GPU.", "pydefect, finite-size charge corrections, 108 runs: 2 to 6 s each on 4 vCPUs, summing to 4.7 min.", "Its runs, timed or not, include those on the perfect crystal, and any on an element, but not those behind its hull of competing phases."]}}